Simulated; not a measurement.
{"film": "amorphous InGaZnO₄", "defect": "one H in an oxygen vacancy", "method": "Plane-wave PAW DFT in VASP 6.6.1, with the potentials In_d, Ga_d_GW, Zn, O and H, at 450 eV, in a periodic amorphous cell of about 72 metal atoms, made self-consistent at the one k-point (¼, ¼, ¼). Each run begins with a rough one in PBEsol, which in a charged cell gives a BRMIX warning, as it starts from neutral atoms. Every run is a single point at a structure that r²SCAN relaxed in our DFT code, in a cell that a learned potential had quenched. A defect's structure is a minimum from a search about one site. It needn't be the lowest there, nor its charge the stable one. The cell has one defect for about 100 O, and a uniform background cancels any charge. Its O are matched to the perfect film's by the least movement, which also names any vacant site, and a distance from the defect is from the nearest of that site and its H. r²SCAN and LAK are meta-GGAs, and HSE06 is a screened hybrid. A shift is a core electron's binding energy, as XPS sees it, less its element's mean in the perfect cell. An initial-state shift has no hole, and is that of the depth of r²SCAN's 1s level, for the metals too. A shift with the hole comes from the cost in total energy of taking an electron from one atom's O 1s, In 3d, Ga 2p or Zn 2p shell and out of the cell, while the valence electrons relax, without spin, and the atoms and the other core electrons are held. That cost less the 1s level's depth is set against its mean over eight O, or two atoms of that metal, drawn at random from the perfect cell, and the difference is added to the initial-state shift. A defect's cell is aligned with the perfect one on the levels of the half of the atoms that lie furthest from the defect. The atoms described are any hydroxyl's O, the nearest metal to any H on metal and, where electrons are trapped, the nearby metal or pair of metals whose spheres gain most s electrons in r²SCAN. Beside an H, those must also match the metals that hold the electrons in our DFT code. If that leaves no O or no metal, the most changed one is added, which is that within 4 Å whose 1s level the defect moves most, up or down. In, Ga and Zn count as bonded to O within 2.65, 2.35 and 2.5 Å, and to H within 2.45, 2.2 and 2.25, and H to O within 1.3.", "film's_making": "The film is modelled by 8 cubic, periodic and stoichiometric cells of 168 atoms, with no surface and no hydrogen of their own. A learned potential cooled each from a melt, at 10 K/ps from 1,900 to 700 K, at no pressure. r²SCAN relaxed the cells to zero pressure, though a cube keeps a shear stress of about 1 GPa, and aged them: it put a vacancy (neutral, and +2) or a proton at each O, or a hydride beside each metal atom, relaxed, undid that and relaxed again, and kept any form that was over 0.04 eV lower with no O–O or metal–metal bond. A wider search can still find lower ones. A sputtered or ALD film isn't made so, and its structure may differ.", "known_errors": "An initial-state shift can have the wrong sign beside a defect: in our first 450 or so defects, r²SCAN's hole added 0.4 to 1.0 eV at a hydroxyl, and took 0.3 to 1.0 eV from a metal with trapped electrons, 0.2 ± 0.1 from a hydride's metal and 0.1 ± 0.2 from an O beside a vacancy. Beside a charged defect that was alone, with no free carriers, the shifts would be roughly 0.2 eV higher for each positive charge and lower for each negative one, which can be 100% of them, and that isn't added. The few drawn atoms leave the zero of the shifts with a hole unsure by about 0.04 eV, or 8% of a shift of 0.5 eV. In five defects' cells, a cutoff of 600 eV or four k-points moved r²SCAN's shifts by at most 0.01 eV, or 2% of their mean size. Between gases, such shifts were within about 5% of those of PySCF with all electrons, though each metal had only two or three gases. No larger cell was tried, and no second code has repeated a film.", "lab_check": "Against hydroxyls' measured O 1s shifts in eight crystalline hydroxides and oxyhydroxides, r²SCAN's were 14% (0.16 eV) off on average, mostly too small, which passes our bar of 25%. LAK's and HSE06's were 12% off. In amorphous InGaZnO₄, ZnGa₂O₄ and ZnAl₂O₄, seven separations of O 1s from a metal's line, less the same in that metal's own oxide, were 92% (0.23 eV) off in r²SCAN, which misses that bar, though the sources themselves scatter by 0.1 to 0.3 eV. The shifts of metal–metal bonds in GaSe and InSe had the right sign and were 33% too small, but are too few for a test. No shift at a vacancy or a hydride was checked.", "series": "XPS shifts: single H atoms in oxygen vacancies in amorphous InGaZnO₄", "cell": {"name": "cell 7, site 126", "atoms_with_no_defect": "In24 Ga24 Zn24 O96", "side_Å": 12.85, "film's_density_g/cm³": 5.84}, "charge": "+1", "hydrogen_is": "H on metal", "metals_about_the_vacant_site_in_the_perfect_film": "In3Ga", "atoms_within_4_Å_of_the_defect_or_described_below,_by_their_numbers_in_this_cell,_xyz_in_Å": "the vacant site: -0.04 -0.19 0.56; H 167: 0.00 0.00 0.00; In 17: 1.33 1.30 -0.48; In 14: -1.36 -1.18 -0.82; Ga 40: 1.36 -1.12 2.08; O 127: -0.18 -0.56 2.95; O 94: 2.20 0.39 1.37; O 118: -1.65 0.82 -1.77; In 15: -2.15 -0.44 2.28; O 115: 0.16 -2.22 -1.71; O 122: 1.30 -2.63 0.97; O 130: -1.61 -2.55 1.01; O 90: 0.41 2.74 0.86; O 107: -2.95 -0.13 0.35; O 106: 2.79 -0.08 -1.12; O 93: 1.05 1.72 -2.62; O 151: -1.64 1.73 2.80; Ga 46: -0.61 1.18 -3.21; Ga 44: -3.14 1.39 -0.79; Ga 33: -0.20 -3.75 0.96; Ga 43: -1.26 3.05 1.52; Zn 65: -0.06 1.13 3.98; Zn 50: 0.96 -1.57 -3.28; O 79: -2.42 2.98 0.04", "atoms": [{"line": "O 1s of atom 122", "is": "the most changed O within 4 Å", "neighbours_(and_how_many_O_each_metal_has)": "Ga at 1.87 Å (4 O), Ga at 1.87 Å (4 O), In at 2.13 Å (4 O)", "from_the_defect_Å": 2.81, "in_the_perfect_film": "Ga at 1.85 Å (4 O), Ga at 1.93 Å (5 O), In at 2.09 Å (4 O)", "moved_from_there_Å": 0.09, "initial-state_shift_in_r²SCAN_eV": 0.35, "of_which_the_change_from_the_perfect_film_eV": 0.35, "shift_with_the_hole_eV": {"r²SCAN": 0.41, "LAK": 0.43, "HSE06": 0.43}}, {"line": "In 3d of atom 17", "is": "the nearest metal to an H on metal", "neighbours": "O at 2.11, 2.17, 2.20, 2.25 and 2.30 Å; H at 1.92 Å; nearest metal Ga at 3.11 Å", "from_the_defect_Å": 1.92, "in_the_perfect_film": "O at 2.12, 2.16, 2.22, 2.23, 2.23 and 2.35 Å; nearest metal Ga at 3.14 Å", "moved_from_there_Å": 0.09, "initial-state_shift_in_r²SCAN_eV": 0.09, "of_which_the_change_from_the_perfect_film_eV": -0.01, "shift_with_the_hole_eV": {"r²SCAN": -0.06, "LAK": -0.03, "HSE06": -0.11}}], "other_atoms_within_4_Å": {"columns": "the atom (and its neighbours), its distance from the defect in Å, its initial-state shift in r²SCAN, and the change in that from the perfect film, in eV", "rows": ["In 14 (5 O and 1 H, was 6 O) 1.98 -0.10 0.20", "Ga 40 (4 O, was 5 O) 2.27 -0.15 0.17", "O 127 (InGaZn, was InGaZn2) 2.42 -0.07 0.14", "O 94 (InGa2) 2.46 -0.13 0.11", "O 118 (InGa2) 2.56 -0.19 -0.22", "In 15 (6 O) 2.72 0.43 0.09", "O 115 (InZn2) 2.81 -0.68 0.04", "O 130 (In2GaZn) 2.87 0.24 -0.06", "O 90 (InGa2) 2.90 0.12 -0.03", "O 107 (In2GaZn) 2.92 0.22 0.01", "O 106 (In2Ga) 3.01 -0.35 -0.01", "O 93 (InGa2) 3.30 0.04 -0.05", "O 151 (In2GaZn) 3.35 0.56 -0.19", "Ga 46 (4 O) 3.47 -0.35 -0.09", "Ga 44 (5 O) 3.52 0.40 -0.07", "Ga 33 (4 O) 3.58 0.14 0.07", "Ga 43 (4 O) 3.59 0.28 -0.06", "Zn 65 (4 O) 3.66 0.33 0.11", "Zn 50 (4 O) 3.76 -0.21 -0.01", "O 79 (Ga3) 3.84 0.71 -0.02"]}, "initial-state_shifts_in_r²SCAN_of_the_cell's_95_O": {"mean_change_from_the_perfect_film_of_the_12_within_4_Å_eV": 0.0, "greatest_eV": {"here": 1.01, "at_the_same_sites_in_the_perfect_film": 0.81}, "number_over_+0.8_eV": {"here": 1, "at_the_same_sites_in_the_perfect_film": 1}}, "rough_addition_to_the_shifts_beside_the_defect_if_it_were_alone,_with_no_background_or_free_carriers,_as_a_point_charge_in_the_film's_calculated_static_permittivity_eV": 0.2, "mean_seconds_for_one_hole_on_16_vCPUs,_with_the_last_two_starting_from_r²SCAN's_orbitals": {"the start in PBEsol": 171, "r²SCAN": 308, "LAK": 370, "HSE06": 2112}, "run_times": ["r²SCAN ground state, with core levels and field gradients, in VASP, 2 runs (168 atoms): 490 to 541 s each on 16 vCPUs (AMD EPYC, Intel Xeon).", "single points with a core hole in r²SCAN, then LAK, then HSE06, in VASP, 2 runs (168 atoms): 2,461 to 3,463 s each on 16 vCPUs (AMD EPYC, Intel Xeon).", "LAK ground state, with core levels and field gradients, in VASP (168 atoms): 878 s on 16 vCPUs (Intel Xeon).", "HSE06 ground state, with core levels and field gradients, in VASP (168 atoms): 2,683 s on 16 vCPUs (Intel Xeon)."]}